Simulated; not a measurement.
{"formula": "LaMg4", "space_group": "Immm", "property": "electric field gradients and quadrupole couplings", "method": {"name": "r²SCAN", "program": "dft", "known_error": "In our tests on 74 crystals, 83 quadrupole couplings of various elements lay typically 10% from the measured ones, and within 25% four times in five, though small ones can be far off."}, "notes": ["The gradients are for atoms at rest. Vzz is the tensor's principal value of largest size. A coupling is the size of eQVzz/h, for the isotope's tabulated quadrupole moment Q (Stone, IAEA, INDC(NDS)-0833, 2021). A site's number counts its element's sites in the structure's order."], "caution": "Some of these results are doubtful; see the notes after them.", "structure": {"cell": {"a": 3.462, "b": 5.233, "c": 14.559}, "sites": [["La", "2a", 0, 0, 0], ["Mg", "4i", 0, 0, 0.3962], ["Mg", "4j", 0.5, 0, 0.2182]], "relaxed_in": "r²SCAN", "starting_structure": "a calculated one from the Alexandria database"}, "values": {"sites": {"La": {"Vzz_1e21_V_per_m2": 11.2, "asymmetry": 0.03, "Vzz_axis": "along a (towards a neighbouring La)", "isotope": "139La", "quadrupole_coupling_size_MHz": 55.6, "highest_NQR_line_MHz": 11.9}, "Mg1": {"Vzz_1e21_V_per_m2": 0.61, "asymmetry": 0.11, "isotope": "25Mg", "quadrupole_coupling_size_MHz": 2.94, "highest_NQR_line_MHz": 0.879}, "Mg2": {"Vzz_1e21_V_per_m2": -0.43, "asymmetry": 0.97, "isotope": "25Mg", "quadrupole_coupling_size_MHz": 2.07, "highest_NQR_line_MHz": 0.551}}}, "ground_state": {"method": "r²SCAN", "program": "dft", "energy_above_hull_meV_per_atom": 69, "magnetic_order": "none"}, "notes_on_the_results": {"notes": ["At Mg1 and Mg2, a coarser mesh of k-points may change the gradient by up to a quarter, or by 0.04 × 10²¹ V/m² where it is small.", "Where the asymmetry is near 1, Vzz's sign and axis say little."]}, "run_times": {"this_property": ["r²SCAN single point with electric field gradients (5 atoms, 3,072 k-points): 10 s on 16 vCPUs (AMD EPYC).", "r²SCAN single point with electric field gradients (5 atoms, 1,296 k-points): 21 s on 4 vCPUs (AMD EPYC).", "Together these used 4.1 vCPU-minutes."]}}